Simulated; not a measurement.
{"formula": "PrVO4", "space_group": "I4_1/amd", "property": "effective masses", "method": {"name": "r²SCAN without spin–orbit coupling or phonons, as the bare bands' conductivity masses, averaged over each edge's carriers at 300 K", "program": "Our DFT code and BoltzTraP2 26.3.1"}, "notes": ["A carrier's mass is the harmonic mean over directions.", "The distance to the next band is the least at one k-point, among the states within 0.1 eV of the edge.", "Real 4f levels, which are left out, can lie within the gap, and then take the place of a band edge.", "The remaining notes are on the crystal's structure and ground state.", "Pr is calculated as trivalent, with its 4f electrons held in the core, so their moment and levels are left out. Its PAW file is pslibrary's, regenerated with an added f projector that was set by agreement with VASP.", "The gap in r²SCAN is usually too narrow, but the 4f levels that are left out, above all Pr's and Tb's, can really lie inside a wide gap, and make the real one narrower still."], "caution": "Some of these results are doubtful; see the notes after them.", "structure": {"origin_choice": 2, "cell": {"a": 7.415, "c": 6.479}, "sites": [["Pr", "4a", 0, 0.75, 0.125], ["V", "4b", 0, 0.25, 0.375], ["O", "16h", 0, 0.0717, 0.2075]], "relaxed_in": "r²SCAN", "starting_structure": "a calculated one from the Materials Project"}, "values": {"electron_mass_mₑ": 1.1, "electron_masses_by_direction_mₑ": {"in the ab plane": 1.2, "along c": 0.96}, "electron_density_of_states_mass_mₑ": 1.1, "effective_density_of_conduction_states_at_300_K_per_cm3": 2.9e+19, "conduction_bottom_at": "Γ", "distance_to_the_next_conduction_band_eV": 0.73, "hole_mass_mₑ": 4.1, "hole_masses_by_direction_mₑ": {"in the ab plane": 3.4, "along c": 7.1}, "hole_density_of_states_mass_mₑ": 8.1, "effective_density_of_valence_states_at_300_K_per_cm3": 5.8e+20, "valence_top_at": "Γ", "distance_to_the_next_valence_band_eV": 0.0}, "ground_state": {"method": "r²SCAN", "program": "our DFT code", "energy_above_hull_meV_per_atom": 0, "magnetic_order_without_4f_moments": "none"}, "notes_on_the_results": {"notes": ["The remaining notes are on the crystal's structure and ground state.", "Learned potentials relaxed some other structures of this formula and put them higher, and DFT didn't calculate them, so one may still be lower."], "on_the_method": {"known_error": "We have no test on bands as narrow as its holes', whose masses depend strongly on the functional, and whose real carriers often hop as small polarons."}}, "run_times": {"this_property": ["Our DFT code, r²SCAN single point with band energies, 3 runs (12 atoms, 45 k-points): from 5 s (bands at 1 k-point) to 11 s (bands at 78 k-points) on 4 vCPUs (AMD EPYC), summing to 25 s.", "Our DFT code, r²SCAN single point with band energies, 4 runs (12 atoms, 45 k-points): from 9 s (bands at 230 k-points) to 14 s (bands at 253 k-points) on 16 vCPUs (AMD EPYC), summing to 41 s.", "BoltzTraP2, band interpolation and Boltzmann transport (12 atoms, 7 bands, 573 irreducible k-points): 22 s on 4 vCPUs (AMD EPYC).", "Together these used 14 vCPU-minutes."]}}